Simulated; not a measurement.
{"series": "AlH3* + CuCl* → AlH3Cl* + Cu*, on the clean faces of conductors", "what_changes": "the face", "about": "These values are gathered from the members' own records, and the series may have further members that aren't given here. A pair of members is compared in the methods that have both. The methods disagree on it if two put it in opposite orders, each by more than any stated margin, and it's otherwise too close to tell if one is within that margin. Signs are counted likewise. A percentage is null where the mean size is within the margin. Agreement between methods doesn't show that they're right.", "quantities": [{"quantity": "the reaction's energy, in eV", "methods_and_checks": ["Plane-wave PAW DFT. rev-vdW-DF2 made the structures and vibrations, from starts that learned potentials proposed, and r²SCAN+rVV10, optB88-vdW and RPBE are single points on those structures. optB88-vdW is close kin to rev-vdW-DF2, so their agreement shows little, and RPBE has no dispersion, so it binds large fragments too weakly. A star marks what is adsorbed. Each fragment is alone in its cell on a clean face, where a film that grows is crowded and rough. Energies are electronic, with no zero-point energy unless they say so. Against 9 binding energies of H, O and small molecules on Ru, Rh and Ir, derived from measurements, the mean absolute error was 0.33 eV (29% of the mean size) in rev-vdW-DF2, 0.49 (43%) in r²SCAN+rVV10, 0.33 (29%) in optB88-vdW and 0.29 (25%) in RPBE. In rev-vdW-DF2, all of them were too strong. RPBE's error is mostly that of NH₃ and two alkanes, which it binds too weakly or not at all. In rev-vdW-DF2, 7 differences between them of over 0.2 eV (0.61 on average) were 25% off, and 100% had the right sign. So rev-vdW-DF2 missed our pass mark (0.2 eV and 25%, with differences under 50% off and 85% right in sign). Trends between faces are barely tested. No measured case had a halogen, a precursor or a large ligand, or was on Mo or a compound. In all 26 whole reactions that were checked against tabulated enthalpies (of metal halides, carbonyls and RuO₄), all four methods put the way from the gaseous precursor to the film too far uphill, by a mean 1.6 to 1.9 eV a molecule (47% to 57% of the mean size). Their spread doesn't show this error, and how it's shared among the steps is unknown."], "members": [{"member": "Cu(111)", "rev-vdW-DF2": -0.37, "r²SCAN+rVV10": -0.31, "optB88-vdW": -0.36, "RPBE": -0.56}, {"member": "η₂-CuAl(001)", "rev-vdW-DF2": 0.06, "r²SCAN+rVV10": 0.15, "optB88-vdW": 0.02, "RPBE": -0.03}, {"member": "θ-CuAl₂(001)", "note": "Cu* moves distant atoms of the slab by up to 0.63 Å, so its energy may include a change of the face itself.", "rev-vdW-DF2": -0.1, "r²SCAN+rVV10": -0.35, "optB88-vdW": -0.12, "RPBE": 0.02}, {"member": "θ-CuAl₂(101)", "rev-vdW-DF2": 0.03, "r²SCAN+rVV10": 0.02, "optB88-vdW": 0.02, "RPBE": 0.01}]}, {"quantity": "the barrier, as the rise from the reactants to the highest of them, the top and the products, in eV"}]}